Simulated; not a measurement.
{"formula": "YMgAu4", "space_group": "C2/m", "property": "optical response and colour of a metal", "method": {"name": "r²SCAN", "program": "dft", "known_error": "In our tests on 21 metals, its reflectance near 633 nm missed the measured one by 4 percentage points in the median, but by 19 to 28 in copper, TiN and AuAl₂, and in an earlier test by 38 in VN."}, "notes": ["The spectrum is that of independent particles, without local fields or spin–orbit coupling. The free electrons' damping isn't calculated, but taken as 0.1 eV. The transitions between bands are smeared by 0.1 eV, and their lifetimes, which would smooth peaks and dips, are left out.", "A reflectance is a flat surface's at normal incidence, and the colour is that of its mirror reflection in daylight. They and ε are means over polarisations. The film is free-standing and has that mean ε, and the sunlight is AM1.5G. The sphere is far smaller than the wavelength, and a value for a range is a mean over photon energy. The dip is the lowest clear local minimum from 390 to 750 nm, and its place is only rough.", "r²SCAN puts the filled d bands of Au too high, so any transitions from them begin too low, in a true metal by some tenths of an eV.", "The lowest plasmon is taken as the first energy at which ε₁ rises through zero with an ε₂ under 2, or under 5 if that zero is sharp. The strongest peak of energy loss can lie far higher. Over 8 eV ε₁ often grazes zero, so the plasmon can be many eV wide, and another zero could have counted. Its energy hasn't been tested against measurement."], "structure": {"cell": {"a": 9.475, "b": 3.7, "c": 7.093, "beta": 110.63}, "sites": [["Y", "2a", 0, 0, 0], ["Mg", "2c", 0, 0, 0.5], ["Au", "4i", 0.3377, 0, 0.1887], ["Au", "4i", 0.3372, 0, 0.6566]], "relaxed_in": "r²SCAN", "starting_structure": "a calculated one from the Alexandria database"}, "values": {"unscreened_plasma_energy_of_free_electrons_eV": 5.69, "least_unscreened_plasma_energy_over_polarisations_eV": 5.35, "polarisation_of_plasmon_and_onset": "in the direction in which the crystal conducts best", "lowest_plasmon_eV": 10.64, "interband_onset_eV": null, "reflectance_percent": {"450 nm": 47, "550 nm": 63, "633 nm": 62, "650 nm": 60}, "permittivity_at_633_nm": {"ε1": -7.0, "ε2": 22}, "dip_in_reflectance": {"wavelength_nm": 720, "reflectance_percent": 55}, "interband_ε2": {"0.5 eV": 28, "0.75 eV": 29, "1 eV": 21, "1.25 eV": 20, "1.5 eV": 17, "2 eV": 20, "3 eV": 7.4, "5 eV": 6.7}, "plasmonic_quality_−ε1/ε2_at_633_nm": 0.32, "colour_CIELAB": {"L*": 83, "a*": -4, "b*": 13, "C*": 14}, "sunlight_absorbed_by_an_opaque_piece_percent": 38, "daylight_through_a_10_nm_film_percent": 29, "width_of_hyperbolic_range_eV": 0.0, "absorption_of_a_small_sphere_in_water_um2_per_um3": {"400 to 700 nm": 24, "700 to 1350 nm": 6.3}, "mean_interband_ε2_from_800_to_2500_nm": 23}, "ground_state": {"method": "r²SCAN", "program": "dft", "energy_above_hull_meV_per_atom": 29, "magnetic_order": "none"}, "notes_on_the_results": {"notes": ["The free electrons' plasma energy is 5.69 eV (6.1 at 9° from a, 5.5 nearly perpendicular to the ab plane and 5.3 along b). The plasmon is given for light polarised in the direction in which the crystal conducts best. That polarisation's ε₁ first rises through zero at 2.91 eV, but with an ε₂ of 6.8 that is too damped to count as a plasmon. The lowest zero that is sharp, or has little loss, is the plasmon at 10.64 eV.", "Up to 8 eV, the mean ε₂ of the transitions between bands has local peaks of 23 at 1.9 eV and 9.4 at 4.2 eV. For light polarised in the direction in which the crystal conducts best, the ε₂ of the transitions between bands is already over 1 at 0.3 eV, the lowest energy that is looked at, so no onset is given. A clear window, in which it stays under 1 just above the plasmon, is looked for only where the plasmon lies under 5 eV.", "At 633 nm, depending on the polarisation, the reflectance runs from 59 to 63%, a contrast of 4 points.", "Between 0.5 and 5 eV, a small sphere of it in water absorbs with its most prominent peak at 3.12 eV, where its cross-section for each volume is 39 μm² per μm³ and ε is −2.3 + 7.1i for the polarisation that absorbs most. By 5 eV that cross-section has risen further, to 71. The sphere's plasmon needs ε₁ near −3.5 and a small ε₂.", "From 2.91 eV to 3.37 eV, ε₁ is negative for one polarisation and positive for another, and that is the widest of several such stretches. But to count as hyperbolic it has to be larger in size than ε₂ in both, and no such range is 0.05 eV wide. Within that stretch it comes nearest at 3.16 eV, where ε is −2.0 + 6.8i along b and 2.0 + 6.6i at 11° from a."]}, "run_times": {"this_property": ["r²SCAN single point with independent-particle optics (6 atoms, 576 k-points, 144-point k-mesh for the optics, 90 bands, k·p interpolation between the k-points): 85 s on 4 vCPUs (AMD EPYC)."]}}